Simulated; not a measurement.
{"formula": "CuSbSe", "space_group": "P2_13", "property": "orbital make-up of the electronic states", "method": {"name": "r²SCAN, with Löwdin's projections of the states", "program": "our DFT code", "known_error": "In our tests on 61 crystals, our DFT code and VASP agreed within 0.05 eV on a centre and 1 point on a share nine times in ten, but another choice of orbitals often changes a share by 10 to 60% of itself, and typically moves a centre by 0.1 eV, or by 0.3 for an early metal's d and 0.7 for a metal's p."}, "notes": ["Our DFT code projects the states on free atoms' orbitals, made orthogonal by Löwdin's method, and our own script averages over energy, so counts and shares are approximate.", "A shell's centre is the mean energy of the middle 80% of its filled states, over all its element's atoms, and its marks are the means around their 10% and 90% points. Its count includes its share of the bonds, so a formally empty shell has one too.", "Energies are from the Fermi level, and states are counted down to −12 eV, or −17 for Sb 5s, Sb 5p and Se 4p. A shell may have gaps between its marks, so its centre is a mean and needn't be a level. Weight in a distant band can pull a mark far out, and the centre too.", "Densities of states are of both spins, and are converged to about 5%, except beside narrow peaks and in dips. Those at the Fermi level are averaged over about 0.1 eV, so beside a steep edge they take in its tail.", "The rest of the states lies in shells that aren't named, such as most elements' outer s, or in no orbital, as between the atoms. Most metals' empty p shells aren't projected on, so their neighbours' counts and shares take in part of that weight.", "These states are calculated without spin–orbit coupling, which would split Sb 5p and Se 4p."], "caution": "The crystal's structure or ground state is in some doubt; see the notes after the results.", "values": {"filled_shells": {"Cu 3d": {"electrons_per_atom": 9.6, "centre_eV": -3.62, "lower_mark_eV": -4.6, "upper_mark_eV": -2.6}, "Sb 5s": {"electrons_per_atom": 1.9, "centre_eV": -9.45, "lower_mark_eV": -11.5, "upper_mark_eV": -3.4}, "Sb 5p": {"electrons_per_atom": 3.1, "centre_eV": -3.73, "lower_mark_eV": -7.7, "upper_mark_eV": -0.8}, "Se 4p": {"electrons_per_atom": 4.6, "centre_eV": -4.01, "lower_mark_eV": -6.7, "upper_mark_eV": -1.5}}, "states_at_the_fermi_level_per_eV_per_atom": 0.53, "mean_states_per_eV_per_atom_in_ranges_from_the_fermi_level": {"−1.5 to 0 eV": 0.33, "−0.3 to 0 eV": 0.29, "0 to 0.3 eV": 0.73, "0 to 1.5 eV": 0.44}, "shares_at_the_fermi_level_percent": {"Sb 5p": 59, "Se 4p": 15, "Cu 3d": 14, "Sb 5s": 2, "the rest": 10}, "states_at_the_fermi_level_per_eV_per_atom_of_its_element": {"Cu 3d": 0.21, "Sb 5s": 0.024, "Sb 5p": 0.94, "Se 4p": 0.24}}, "structure": {"cell": {"a": 6.304}, "sites": [["Cu", "4a", 0.2599, 0.2599, 0.2599], ["Sb", "4a", 0.6267, 0.6267, 0.6267], ["Se", "4a", 0.8686, 0.8686, 0.8686]], "relaxed_in": "r²SCAN", "starting_structure": "a calculated one from the Alexandria database"}, "ground_state": {"method": "r²SCAN", "program": "our DFT code", "energy_above_hull_meV_per_atom": 85, "magnetic_order": "none"}, "notes_on_the_results": {"notes": ["Within 1.5 eV of the Fermi level the density of states, per eV and atom and averaged over about 0.1 eV, is highest (0.74) at +0.15 eV. It stays above half of that from −0.08 to +0.93 eV. Within 1.5 eV of the Fermi level it is lowest (0.082) at the upper end of that range.", "The remaining notes are on the crystal's structure and ground state.", "Another structure of this formula, one built by analogy with a form of CuAsSe, in space group Pnma, lies 85 meV per atom below the crystal."]}, "run_times": {"this_property": ["Our DFT code, r²SCAN single point with density of states (12 atoms, 6×6×6 k-mesh, 11×11×11 k-mesh for the density of states): 29 s on 16 vCPUs (AMD EPYC)."]}}